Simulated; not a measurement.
{"formula": "Sr2PaScSb4", "space_group": "P2/m", "property": "relaxed structure and formation energy", "method": {"name": "r²SCAN+rVV10", "program": "dft", "known_error": "On compounds of Pa to Cm in our tests, with or without rVV10, it missed over 50 measured formation enthalpies by 0.07 to 0.08 eV per atom and 147 volumes by 2.2% on average. Its competing phases and elements may have used any of our builds. Put on one zero, their energies agreed within 0.13 meV per atom in nine of ten, but about one magnetic run in fifty ended in another state."}, "notes": ["A learned potential took the relaxation's first steps, and DFT finished it. No distortion of lower symmetry was looked for, except any that an order of spins or orbitals brings, so the crystal may be unstable against one.", "The values with spin–orbit coupling rest on a further run, with no atom moved. All the others leave it out. With Pa to Cm we haven't tested the coupling's effect on the formation energy against measurement, and it can differ much between functionals and between programs.", "The hull is built from a list of measured and predicted phases of these elements, in the same method. Most of those were relaxed by a learned potential and then loosely by DFT, which in a few left the potential's cell as it was.", "In our tests the cohesive energies of 22 transition metals missed by 0.4 eV per atom on average, and a compound carries its elements' errors in proportion.", "In our tests the cohesive energies of Th to Cm missed by up to 1 eV per atom.", "A label such as Sr1 counts that element's sites, in the structure's order.", "Our list of phases has no other structure of this formula, so none was compared.", "Few compounds of Pa have been made, so a missing competing phase is likelier than usual.", "Protactinium has no stable isotope, so this crystal is radioactive.", "Its two gaps alone don't show whether spin–orbit coupling has inverted the bands.", "With spin–orbit coupling a gap in r²SCAN+rVV10 is usually too narrow, unless the bands are inverted, so it needn't be nearer the real one than the gap without."], "caution": "Some of these results are doubtful; see the notes after them.", "values": {"formation_energy_eV_per_atom": -1.06, "energy_above_hull_meV_per_atom": 21, "cohesive_energy_eV_per_atom": 4.33, "band_gap_eV": 0.41, "gap_is_direct": true, "least_direct_gap_eV": 0.41, "density_g_per_cm3": 6.09, "volume_Å3_per_atom": 31.95, "magnetic_order": "none", "formation_energy_with_spin_orbit_eV_per_atom": -1.076, "band_gap_with_spin_orbit_eV": 0.28, "least_direct_gap_with_spin_orbit_eV": 0.28, "dimensions_of_bonding": 3, "is_polar": false, "nearest_neighbours_Å": {"Sc–Sb": 3.0, "Pa–Sb": 3.03, "Sr–Sb": 3.31}, "neighbours": {"Sr1": "6 Sb (2 at 3.33 and 4 at 3.35 Å) [octahedron, angles 84 to 96°]", "Sr2": "6 Sb (4 at 3.31 and 2 at 3.32 Å) [octahedron, angles 83 to 97°]", "Pa": "6 Sb (2 at 3.03 and 4 at 3.06 Å) [octahedron, angles 86 to 94°]", "Sc": "6 Sb (2 at 3.00 and 4 at 3.02 Å) [octahedron, angles 85 to 95°]", "Sb1": "1 Sc at 3.00 Å, 2 Pa at 3.06 Å and 3 Sr (2 at 3.31 and 1 at 3.33 Å)", "Sb2": "2 Sc at 3.02 Å, 1 Pa at 3.03 Å and 3 Sr (1 at 3.32 and 2 at 3.35 Å)"}, "lowest_mixture_of_other_formulas": [{"formula": "Sr2PaSb3", "space_group": "Fddd", "share_of_atoms": 0.75, "formation_energy_eV_per_atom": -1.064, "structure_is_from": "Alexandria"}, {"formula": "ScSb", "space_group": "Fm-3m", "share_of_atoms": 0.25, "formation_energy_eV_per_atom": -1.13, "structure_is_from": "the Materials Project"}], "energy_above_that_mixture_meV_per_atom": 21}, "structure": {"cell": {"a": 7.614, "b": 4.474, "c": 7.934, "beta": 108.94}, "sites": [["Sr", "1a", 0, 0, 0], ["Sr", "1e", 0.5, 0.5, 0], ["Pa", "1f", 0, 0.5, 0.5], ["Sc", "1g", 0.5, 0, 0.5], ["Sb", "2m", 0.2436, 0, 0.7187], ["Sb", "2n", 0.264, 0.5, 0.2853]], "relaxed_in": "r²SCAN+rVV10", "before_relaxation": {"source": "a calculated one from the Alexandria database", "space_group": "P2/m", "cell": {"a": 7.648, "b": 4.498, "c": 7.987, "beta": 108.93}, "sites": [["Sr", "1a", 0, 0, 0], ["Sr", "1e", 0.5, 0.5, 0], ["Pa", "1f", 0, 0.5, 0.5], ["Sc", "1g", 0.5, 0, 0.5], ["Sb", "2m", 0.243, 0, 0.7175], ["Sb", "2n", 0.2643, 0.5, 0.2864]]}}, "notes_on_the_results": {"notes": ["With a gap as narrow as this crystal's, r²SCAN+rVV10 can put the wrong valley lowest, as it does in Ge.", "The formation energy is relative to fcc Sr (ferromagnetic in r²SCAN+rVV10, unlike the real metal; the moments lower that metal by about 8 meV per Sr atom), tetragonal Pa, hcp Sc (ferromagnetic in r²SCAN+rVV10, unlike the real metal; the moments lower that metal by about 40 meV per Sc atom) and rhombohedral Sb.", "No moments survive from a start with parallel spins.", "The band gap is direct, at Γ.", "In r²SCAN+rVV10, a gap as narrow as this crystal's is often half the real one, or less."]}, "run_times": {"relaxation_and_ground_state": ["The learned potential PET-MAD, first guess at the structure, which DFT may not use (8 atoms): 15 s on 4 vCPUs (AMD EPYC).", "r²SCAN+rVV10 single point, 3 runs (8 atoms): from 7 s (36 k-points, spin-polarised) to 28 s (144 k-points) on 4 vCPUs, summing to 48 s.", "r²SCAN+rVV10 single point (8 atoms, 192 k-points): 8 s on 16 vCPUs (Intel Xeon).", "r²SCAN+rVV10 relaxation (8 atoms, 80 k-points, 5 steps): 11 s on 16 vCPUs (Intel Xeon).", "r²SCAN+rVV10 single point with band energies (8 atoms, 100 k-points, bands at 162 k-points): 8 s on 16 vCPUs (Intel Xeon).", "r²SCAN+rVV10 single point with band energies (8 atoms, 100 k-points, bands at 31 k-points): 28 s on 4 vCPUs (Intel Xeon).", "r²SCAN+rVV10+SOC single point with band energies, 2 runs (8 atoms, 54 k-points): 12 s (with a search for the band edges over many further k-points) and 17 s (bands at 13 k-points) on 16 vCPUs (Intel Xeon).", "Together these used 21 vCPU-minutes."]}}